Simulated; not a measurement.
{"formula": "CuSbSe2", "space_group": "Pnma", "property": "Bader charges", "method": {"name": "r²SCAN+rVV10, with Bader's analysis of the density", "program": "our DFT code", "known_error": "In our tests on over 100 crystals, our DFT code's and VASP's mean charges of an element differed by 0.01 e in the median, and by about 0.3 e at most, in perchlorates, where our DFT code's match a calculation with all the electrons."}, "notes": ["Sites are numbered by element in the order of the structure's list, and are given only where an element's atoms differ by 0.05 e or more.", "A Bader charge is not an oxidation state: in a salt it's usually smaller, and in an alloy it also counts how the atoms share the space.", "Our own script averages the atoms' charges, and gives any maximum of the density on a bond between two like atoms of a non-metal or metalloid to those atoms.", "The values leave out spin–orbit coupling.", "The remaining notes are on the crystal's structure and ground state.", "r²SCAN+rVV10 puts Cu's and Ag's filled d levels too high, so such a compound's gap is typically 0.6 to 1.1 eV too narrow, and can close."], "structure": {"cell": {"a": 6.347, "b": 3.969, "c": 14.923}, "sites": [["Cu", "4c", 0.2462, 0.25, 0.1716], ["Sb", "4c", 0.2749, 0.25, 0.9404], ["Se", "4c", 0.1213, 0.25, 0.3236], ["Se", "4c", 0.3756, 0.25, 0.5972]], "relaxed_in": "r²SCAN+rVV10", "starting_structure": "a calculated one from the Materials Project"}, "values": {"mean_charges_e": {"Cu": 0.43, "Sb": 0.91, "Se": -0.67}, "charges_of_unlike_sites_e": {"Se1": -0.64, "Se2": -0.7}, "mean_basin_volumes_Å3": {"Cu": 14.5, "Sb": 24.3, "Se": 27.6}}, "ground_state": {"method": "r²SCAN+rVV10", "program": "our DFT code", "energy_above_hull_meV_per_atom": 0, "magnetic_order": "none"}, "run_times": {"this_property": ["Our DFT code, r²SCAN+rVV10 single point with Bader charges (16 atoms, 112 k-points): 20 s on 16 vCPUs (AMD EPYC)."]}}